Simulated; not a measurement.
{"formula": "Ni4InSe8", "space_group": "F-43m", "property": "orbital make-up of the electronic states", "method": {"name": "r²SCAN, with Löwdin's projections of the states", "program": "our DFT code", "known_error": "In our tests on 61 crystals, our DFT code and VASP agreed within 0.05 eV on a centre and 1 point on a share nine times in ten, but another choice of orbitals often changes a share by 10 to 60% of itself, and typically moves a centre by 0.1 eV, or by 0.3 for an early metal's d and 0.7 for a metal's p."}, "notes": ["Our DFT code projects the states on free atoms' orbitals, made orthogonal by Löwdin's method, and our own script averages over energy, so counts and shares are approximate.", "A shell's centre is the mean energy of the middle 80% of its filled states, over all its element's atoms, and its marks are the means around their 10% and 90% points. Its count includes its share of the bonds, so a formally empty shell has one too.", "Energies are from the Fermi level, and states are counted down to −12 eV, or −17 for In 5s, In 5p and Se 4p. A shell may have gaps between its marks, so its centre is a mean and needn't be a level. Weight in a distant band can pull a mark far out, and the centre too.", "Densities of states are of both spins, and are converged to about 5%, except beside narrow peaks and in dips. Those at the Fermi level are averaged over about 0.1 eV, so beside a steep edge they take in its tail.", "The rest of the states lies in shells that aren't named, such as most elements' outer s, or in no orbital, as between the atoms. Most metals' empty p shells aren't projected on, so their neighbours' counts and shares take in part of that weight.", "These states are calculated without spin–orbit coupling, which would split In 5p and Se 4p.", "The remaining notes are on the crystal's structure and ground state.", "Without a U, r²SCAN can turn an insulating sulfide or selenide with moments into a metal, as r²SCAN did GaV₄S₈ in our tests, though most such metals had no gap in HSE06 either.", "r²SCAN can give a metal moments that are too large, or that the real one lacks, and can choose the wrong order."], "values": {"filled_shells": {"Ni 3d": {"electrons_per_atom": 8.6, "centre_eV": -2.79, "lower_mark_eV": -4.5, "upper_mark_eV": -1.6}, "In 5s": {"electrons_per_atom": 1.0, "centre_eV": -7.01, "lower_mark_eV": -14.0, "upper_mark_eV": -2.9}, "In 5p": {"electrons_per_atom": 1.6, "centre_eV": null, "lower_mark_eV": null, "upper_mark_eV": -1.3}, "Se 4p": {"electrons_per_atom": 4.5, "centre_eV": -3.55, "lower_mark_eV": -5.9, "upper_mark_eV": -1.0}}, "states_at_the_fermi_level_per_eV_per_atom": 0.28, "mean_states_per_eV_per_atom_in_ranges_from_the_fermi_level": {"−1.5 to 0 eV": 0.42, "−0.3 to 0 eV": 0.3, "0 to 0.3 eV": 0.43, "0 to 1.5 eV": 0.65}, "shares_at_the_fermi_level_percent": {"Se 4p": 63, "Ni 3d": 31, "In 5p": 2, "In 5s": 1, "the rest": 4}, "states_at_the_fermi_level_per_eV_per_atom_of_its_element": {"Ni 3d": 0.28, "In 5s": 0.028, "In 5p": 0.056, "Se 4p": 0.29}}, "structure": {"cell": {"a": 10.349}, "sites": [["Ni", "16e", 0.3806, 0.3806, 0.3806], ["In", "4a", 0, 0, 0], ["Se", "16e", 0.1423, 0.1423, 0.1423], ["Se", "16e", 0.6115, 0.6115, 0.6115]], "relaxed_in": "r²SCAN", "starting_structure": "a calculated one from the Alexandria database"}, "ground_state": {"method": "r²SCAN", "program": "our DFT code", "energy_above_hull_meV_per_atom": 73, "magnetic_order": "ferromagnetic"}, "notes_on_the_results": {"notes": ["Part of In 5p lies far down, among the s bands, which pull its lower mark down to −14.1 eV, and can pull its centre too, which comes out at −6.34 eV, so neither is given as a value.", "Within 1.5 eV of the Fermi level the density of states, per eV and atom and averaged over about 0.1 eV, is highest (1.06) at +0.45 eV. It stays above half of that from +0.23 to +0.83 eV. Within 1.5 eV of the Fermi level it is lowest (0.27) at −0.05 eV."]}, "run_times": {"this_property": ["Our DFT code, r²SCAN single point with density of states (13 atoms, 6×6×6 k-mesh, 11×11×11 k-mesh for the density of states, spin-polarised): 68 s on 16 vCPUs (Intel Xeon)."]}}